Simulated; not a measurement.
{"formula": "HfZrZn4", "space_group": "F-43m", "property": "relaxed structure and formation energy", "method": {"name": "r²SCAN", "program": "dft", "known_error": "On alloys and other crystals with few anions or none in our tests, it missed measured formation enthalpies by 0.05 eV per atom and volumes by 1.5% on average. Its competing phases and elements may have used any of our builds. Put on one zero, their energies agreed within 0.13 meV per atom in nine of ten, but about one magnetic run in fifty ended in another state."}, "notes": ["A learned potential took the relaxation's first steps, and DFT finished it. No distortion of lower symmetry was looked for, except any that an order of spins or orbitals brings, so the crystal may be unstable against one.", "The values with spin–orbit coupling rest on a further run, with no atom moved and the spins started along c. All the others leave it out.", "The hull is built from a list of measured and predicted phases of these elements, in the same method. Most of those were relaxed by a learned potential and then loosely by DFT, which in a few left the potential's cell as it was.", "In our tests the cohesive energies of 22 transition metals missed by 0.4 eV per atom on average, and a compound carries its elements' errors in proportion.", "The states at the Fermi level are averaged over about 0.1 eV.", "The formation energy is relative to hcp Hf, ω-Zr (lower in r²SCAN than its usual form) and hcp Zn.", "r²SCAN can give a metal moments that are too large, or that the real one lacks, and can choose the wrong order."], "values": {"formation_energy_eV_per_atom": -0.329, "energy_above_hull_meV_per_atom": 2, "cohesive_energy_eV_per_atom": 3.32, "band_gap_eV": 0.0, "states_at_fermi_level_per_eV_per_atom": 0.44, "unenhanced_sommerfeld_coefficient_mJ_per_K2_per_mol_of_atoms": 1.04, "density_g_per_cm3": 8.99, "volume_Å3_per_atom": 16.35, "magnetic_order": "ferromagnetic", "kind_of_order_is_decided_in_this_method": true, "net_moment_μB_per_formula_unit": 2.17, "formation_energy_with_spin_orbit_eV_per_atom": -0.329, "band_gap_with_spin_orbit_eV": 0.0, "states_at_fermi_level_with_spin_orbit_per_eV_per_atom": 0.45, "dimensions_of_bonding": 3, "is_polar": false, "nearest_neighbours_Å": {"Zn–Zn": 2.59, "Hf–Zn": 3.03, "Zr–Zn": 3.03}, "neighbours": {"Hf": "12 Zn at 3.03 Å and 4 Zr at 3.17 Å", "Zr": "12 Zn at 3.03 Å and 4 Hf at 3.17 Å", "Zn": "6 Zn at 2.59 Å, 3 Hf at 3.03 Å and 3 Zr at 3.03 Å [icosahedron]"}, "lowest_mixture_of_other_formulas": [{"formula": "HfZn2", "space_group": "Fd-3m", "share_of_atoms": 0.5, "formation_energy_eV_per_atom": -0.288, "structure_is_from": "the Materials Project"}, {"formula": "ZrZn2", "space_group": "Fd-3m", "share_of_atoms": 0.5, "formation_energy_eV_per_atom": -0.374, "structure_is_from": "the Materials Project"}], "energy_above_that_mixture_meV_per_atom": 2}, "structure": {"cell": {"a": 7.32}, "sites": [["Hf", "4a", 0, 0, 0], ["Zr", "4c", 0.25, 0.25, 0.25], ["Zn", "16e", 0.625, 0.625, 0.625]], "relaxed_in": "r²SCAN", "before_relaxation": {"source": "a calculated one from the Alexandria database", "space_group": "F-43m", "cell": {"a": 7.38}, "sites": [["Hf", "4a", 0, 0, 0], ["Zr", "4c", 0.25, 0.25, 0.25], ["Zn", "16e", 0.6251, 0.6251, 0.6251]]}}, "notes_on_the_results": {"notes": ["Another structure of this formula, one from Alexandria in space group Immm, lies 14 meV per atom above the crystal."]}, "run_times": {"relaxation_and_ground_state": ["The learned potential PET-MAD, first guess at the structure, which DFT may not use (6 atoms): 12 s on 4 vCPUs (AMD EPYC).", "r²SCAN single point, 9 runs: from 7 s (6 atoms, 7×7×7 k-mesh, light settings) to 37 s (12 atoms, 256 k-points, spin-polarised, light settings) on 4 vCPUs (Intel Xeon), summing to 2.7 min.", "r²SCAN single point, 6 runs (spin-polarised): from 13 s (12 atoms, 500 k-points) to 36 s (24 atoms, 108 k-points, light settings) on 16 vCPUs, summing to 2.2 min.", "r²SCAN relaxation (6 atoms, 7×7×7 k-mesh, spin-polarised, 4 steps): 16 s on 4 vCPUs (Intel Xeon).", "r²SCAN relaxation, 2 runs (12 atoms, 500 k-points, spin-polarised, 4 steps): 21 to 24 s each on 16 vCPUs (AMD EPYC).", "r²SCAN single point with band energies (6 atoms, 1,024 k-points, bands at 96 k-points, spin-polarised): 38 s on 4 vCPUs (Intel Xeon).", "r²SCAN single point with density of states (6 atoms, 6×6×6 k-mesh, 12×12×12 k-mesh for the density of states, spin-polarised): 25 s on 4 vCPUs (Intel Xeon).", "r²SCAN+SOC single point with density of states (6 atoms, 6×6×6 k-mesh, 12×12×12 k-mesh for the density of states): 38 s on 16 vCPUs (Intel Xeon).", "Together these used 75 vCPU-minutes."]}}